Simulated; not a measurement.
{"formula": "Li3FeV(PO4)2(OH)2", "space_group": "P1", "property": "relaxed structure and formation energy", "method": {"name": "r²SCAN+U (U = 2.5 eV on Fe and 1 eV on V)", "program": "dft", "known_error": "On oxides and halides with a U in our tests, it missed measured formation enthalpies by 0.03 eV per atom and volumes by 1% on average. Its competing phases and elements may have used any of our builds. Put on one zero, their energies agreed within 0.13 meV per atom in nine of ten, but about one magnetic run in fifty ended in another state."}, "notes": ["A learned potential took the relaxation's first steps, and DFT finished it. No distortion of lower symmetry was looked for, except any that an order of spins or orbitals brings, so the crystal may be unstable against one.", "The hull is built from a list of measured and predicted phases of these elements, in the same method. Most of those were relaxed by a learned potential and then loosely by DFT, which in a few left the potential's cell as it was.", "The energies of the metals with a U, and of O₂, F₂ and Cl₂, each have a shift that is fitted to measured formation enthalpies.", "A label such as Li1 counts that element's sites, in the structure's order.", "Its gap is called direct or indirect in the zone of the magnetic cell, which is twice as large as the crystal's primitive cell and folds its bands.", "In our tests on oxides, the gap in r²SCAN with a U missed measured ones by 0.5 eV on average, and was about as often too wide as too narrow.", "r²SCAN+U can choose the wrong magnetic order, or give one to a crystal that really has none."], "caution": "Some of these results are doubtful; see the notes after them.", "values": {"formation_energy_eV_per_atom": -2.258, "energy_above_hull_meV_per_atom": 38, "band_gap_eV": 1.28, "gap_is_direct": true, "least_direct_gap_eV": 1.28, "density_g_per_cm3": 3.17, "volume_Å3_per_atom": 9.68, "magnetic_order": "antiferromagnetic", "kind_of_order_is_decided_in_this_method": true, "net_moment_μB_per_formula_unit": 0.0, "dimensions_of_bonding": 3, "is_polar": true, "nearest_neighbours_Å": {"H–O": 0.97, "P–O": 1.51, "Li–O": 1.95, "V–O": 1.95, "Fe–O": 2.09}, "neighbours": {"Li1": "5 O (4 at 1.96 to 2.07 and 1 at 2.70 Å) and 1 Li at 2.55 Å [2 more O at 3.14 to 3.16 Å]", "Li2": "6 O at 1.97 to 2.40 Å", "Li3": "5 O (4 at 1.95 to 2.08 and 1 at 2.38 Å)", "Fe": "6 O at 2.09 to 2.23 Å [FeO₆ octahedron, angles 83 to 100°]", "V": "6 O at 1.95 to 2.15 Å [VO₆ octahedron, uneven bonds, angles 82 to 98°]", "H1 and H2": "1 O at 0.97 Å, facing 1 O at 2.02 to 2.10 Å (O–H···O 138 to 169°)", "P1 and P2": "4 O at 1.51 to 1.56 Å", "O1 and O6": "1 P at 1.55 Å, 1 Li at 1.98 to 2.08 Å and 1 V at 2.01 to 2.05 Å", "O2": "1 P at 1.53 Å, 1 V at 2.03 Å (P–O–V 132°) and 1 Li at 2.38 Å", "O3": "1 P at 1.51 Å, 1 Fe at 2.09 Å (P–O–Fe 144°) and 2 Li at 2.40 and 2.70 Å", "O4, O8 and O9": "1 P at 1.54 Å, 2 Li at 1.95 to 2.16 Å and 1 Fe at 2.09 to 2.12 Å", "O5": "1 P at 1.56 Å, 2 Li at 2.03 and 2.07 Å and 1 V at 2.15 Å", "O7": "1 H at 0.97 Å, 1 V at 1.95 Å, 1 Li at 1.98 Å and 1 Fe at 2.13 Å", "O10": "1 H at 0.97 Å, 2 Li at 1.97 and 2.26 Å, 1 V at 2.05 Å and 1 Fe at 2.23 Å"}, "shortest_distances_of_other_pairs_Å": {"Li–P": 2.58, "Li–Fe": 2.74, "Li–V": 2.87, "Fe–V": 3.66}, "lowest_mixture_of_other_formulas": [{"formula": "LiFePO4", "space_group": "Pnma", "share_of_atoms": 0.368, "formation_energy_eV_per_atom": -2.363, "structure_is_from": "the Materials Project"}, {"formula": "LiV(PO4)(OH)", "space_group": "P-1", "share_of_atoms": 0.237, "formation_energy_eV_per_atom": -2.382, "structure_is_from": "the Materials Project"}, {"formula": "Li3PO4", "space_group": "Pmn2_1", "share_of_atoms": 0.21, "formation_energy_eV_per_atom": -2.662, "structure_is_from": "the Materials Project"}, {"formula": "V(OH)3", "space_group": "R-3", "share_of_atoms": 0.184, "formation_energy_eV_per_atom": -1.63, "structure_is_by_analogy": true}], "energy_above_that_mixture_meV_per_atom": 38}, "structure": {"cell": {"a": 5.183, "b": 5.38, "c": 7.464, "alpha": 106.89, "beta": 109.01, "gamma": 95.69}, "sites": [["Li", "1a", 0, 0, 0], ["Li", "1a", 0.2231, 0.2331, 0.8169], ["Li", "1a", 0.5335, 0.8109, 0.5297], ["Fe", "1a", 0.7374, 0.3953, 0.669], ["V", "1a", 0.7358, 0.3924, 0.1778], ["H", "1a", 0.0757, 0.4777, 0.0415], ["H", "1a", 0.3858, 0.3504, 0.3309], ["P", "1a", 0.059, 0.012, 0.431], ["P", "1a", 0.4143, 0.7538, 0.8963], ["O", "1a", -0.0029, 0.1571, 0.2746], ["O", "1a", 0.0519, 0.7204, 0.3248], ["O", "1a", 0.1283, 0.6225, 0.734], ["O", "1a", 0.3564, 0.1309, 0.5927], ["O", "1a", 0.4049, 0.0445, 0.0081], ["O", "1a", 0.4733, 0.5868, 0.0378], ["O", "1a", 0.5757, 0.4543, 0.3859], ["O", "1a", 0.6459, 0.7586, 0.8088], ["O", "1a", 0.8574, 0.0463, 0.544], ["O", "1a", 0.9115, 0.3343, 0.9642]], "relaxed_in": "r²SCAN+U (U = 2.5 eV on Fe and 1 eV on V)", "before_relaxation": {"source": "a calculated one from the Alexandria database", "space_group": "P1", "cell": {"a": 5.257, "b": 5.458, "c": 7.579, "alpha": 106.93, "beta": 108.76, "gamma": 95.74}, "sites": [["Li", "1a", 0, 0, 0], ["Li", "1a", 0.2263, 0.2305, 0.815], ["Li", "1a", 0.5427, 0.82, 0.5336], ["Fe", "1a", 0.7394, 0.401, 0.6691], ["V", "1a", 0.7374, 0.3994, 0.1781], ["H", "1a", 0.0774, 0.4771, 0.0369], ["H", "1a", 0.3882, 0.3601, 0.3342], ["P", "1a", 0.0628, 0.0211, 0.43], ["P", "1a", 0.4129, 0.7579, 0.8979], ["O", "1a", 0.0051, 0.1691, 0.2772], ["O", "1a", 0.048, 0.7306, 0.3214], ["O", "1a", 0.1256, 0.6367, 0.7401], ["O", "1a", 0.3595, 0.1341, 0.5889], ["O", "1a", 0.4112, 0.0488, 0.0114], ["O", "1a", 0.4672, 0.5874, 0.0353], ["O", "1a", 0.5785, 0.4617, 0.3884], ["O", "1a", 0.6411, 0.759, 0.8083], ["O", "1a", 0.8652, 0.0579, 0.5452], ["O", "1a", 0.9105, 0.3372, 0.9623]]}}, "notes_on_the_results": {"notes": ["Through its 5 O, Li1 shares edges with 1 Li, 1 Fe, 1 V and 1 P, and corners with 2 Li (Li–O–Li 111 to 117°), 1 Fe, 1 V and 2 P. Through its 6 O, Li2 shares a face with 1 Fe, edges with 1 Li, 1 V and 2 P, and corners with 3 Li (Li–O–Li 117 to 124°), 1 Fe, 1 V and 1 P. Through its 5 O, Li3 shares edges with 2 Fe and 1 P, and corners with 3 Li (Li–O–Li 111 to 124°), 2 V and 2 P. Through its 6 O, Fe shares a face with 1 Li, edges with 3 Li, and corners with 2 Li, 2 V and 4 P. Through its 6 O, V shares edges with 2 Li, and corners with 4 Li, 2 Fe and 4 P. Through its 4 O, P1 shares edges with 2 Li, and corners with 2 Li, 2 Fe and 2 V. Through its 4 O, P2 shares edges with 2 Li, and corners with 3 Li, 2 Fe and 2 V.", "The formation energy is relative to bcc Li, Fe's fitted energy, V's fitted energy, H₂ molecules, black P (measured enthalpies usually start from red P or else from white P, which lies higher) and O₂'s fitted energy.", "Occupations of the d shells' natural orbitals, out of 1 for each spin, with U = 2.5 eV on Fe and 1 eV on V: Fe, majority 1.00 × 3, 0.99 × 2 and minority 0.99, 0.11, 0.08, 0.03 × 2; V, majority 0.99 × 2, 0.27, 0.19, 0.14 and minority 0.22, 0.17, 0.09, 0.06, 0.05.", "The electrons with a U may settle in several states, and this is the lowest that a search found in this cell."]}, "run_times": {"relaxation_and_ground_state": ["The learned potential PET-OMat, first guess at the structure, which DFT may not use (19 atoms): 13 s on 4 vCPUs (Intel Xeon).", "r²SCAN+U single point, 32 runs (spin-polarised): from 11 s (19 atoms, 60 k-points, light settings) to 1.9 min (38 atoms, 120 k-points) on 16 vCPUs, summing to 14 min.", "r²SCAN+U single point (19 atoms, 60 k-points, light settings): 20 s on 4 vCPUs (Intel Xeon).", "r²SCAN+U search for the lowest filling of the orbitals, 2 runs (spin-polarised, light settings): 70 s (38 atoms, 8 k-points) and 73 s (19 atoms, 18 k-points) on 4 vCPUs (Intel Xeon).", "r²SCAN+U relaxation (19 atoms, 60 k-points, spin-polarised, 7 steps): 40 s on 16 vCPUs (Intel Xeon).", "r²SCAN+U single point with band energies, 2 runs (38 atoms, 120 k-points, spin-polarised): 1.8 min (bands at 53 k-points) and 3.9 min (bands at 132 k-points) on 16 vCPUs (Intel Xeon).", "Together these used 5.7 vCPU-hours."]}}